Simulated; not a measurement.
{"material": "amorphous SiO₂/largely crystalline HfO₂ with an oxide layer of 50% Ta and 50% Zr, at 10.9×10¹⁴ cations/cm²", "family": "thinner and thicker dipole layers between amorphous silica and largely crystalline hafnia", "design": {"dopant": "Ta", "codopant": "Zr", "share": 50, "cations": 12}, "added_cations_1e14_per_cm2": {"Ta": 5.44, "Zr": 5.44}, "method": "Learned potentials made this structure. NEP89 quenched the two films, and PET-MAD relaxed them, and then, with every mass set to 25 u, melted the middle of the stack at 5000 K, held it at 3200 K for 4.5 ps, cooled it to 1400 K in 9 ps and then to 100 K, and relaxed it. r²SCAN at 500 eV (PAW, Γ point, dipole correction) then relaxed it for up to 12 steps, towards 0.12 eV/Å. Atoms tagged 0 stayed where the potentials put them, and those tagged 2 moved as one body. The undoped stacks' and crystalline oxides' values were calculated beforehand in the DFT code, with the same PAW files. A threshold shift is the vacuum step of a blank, which is the same stack with a layer of HfO₂, less this stack's. The blank's layer has as many cations as this one. What HSE06 adds to the blank is taken from a blank with eight. No cell was tested for whether bonds still join the silica to the hafnia.", "check_against_measurements": "At this dose the method failed its check. With La, Al and Y, mean shifts from the blank were 0.37 V off, where predicting no shift gives 0.29, though the three came out in the measured order. From the stack with no layer, which wasn't the check's zero, they were 0.20 V off. The measured values were interpolated or scaled from other doses, and the other elements and quantities are unchecked at this one. Measured with Ta alone, in other stacks: about +0.1 V from a cap of unknown dose (Sato et al., VLSI Symposium 2008). No measured shift was compared for Zr.", "limits": "There is no silicon channel, gate metal or fixed charge, and the layer was put at the interface by hand. The potentials have no explicit long-range electrostatics. PET-MAD's energies favour large dipoles more than r²SCAN's do, so it probably exaggerates differences between layers. The slab's free faces can set its gap. The melt's height is fixed by an assumed volume for each oxide, which the added thickness mostly repeats.", "note": "This is one small glass. Its step scatters from glass to glass by 0.6 to 1.2 V, depending on the layer, so only the mean of many is a prediction. A state's shares are as the DFT code divides it among the atoms, and another division would give other shares.", "zero_of_the_shifts": "The blank only adds HfO₂ to HfO₂, which should shift nothing, yet its vacuum step lies 0.41 ± 0.05 V from that of the stack with no layer, for an unknown cause. So the zero of these shifts is unsure by about that much, and those from the blank were mostly more negative than the measured ones. This layer's mean shift is negative from the blank and positive from the stack with no layer, so the calculation doesn't show which way it moves a threshold.", "threshold_shift_of_all_cells_V": {"mean": -0.177, "standard_error": 0.065, "cells": 128, "mean_from_the_stack_with_no_layer": 0.232}, "r2SCAN": {"vacuum_step_hafnia_less_silica_eV": -1.38, "slab_gap_eV": 3.962, "highest_filled_state_shares": {"Si": 0.0, "O": 0.95, "Hf": 0.05, "Ta": 0.0, "Zr": 0.0}, "lowest_empty_state_shares": {"Si": 0.0, "O": 0.34, "Hf": 0.03, "Ta": 0.44, "Zr": 0.19}, "threshold_shift_V": -0.374, "largest_force_left_eV_per_angstrom": 0.111, "dopants": {"Ta": {"effective_coordination_number": 5.14, "oxygen_bond_angstrom": 1.95, "share_of_its_oxygens_on_Si": 0.1, "share_of_its_oxygens_on_Hf": 0.55}, "Zr": {"effective_coordination_number": 5.08, "oxygen_bond_angstrom": 2.076, "share_of_its_oxygens_on_Si": 0.33, "share_of_its_oxygens_on_Hf": 0.21}}, "Si_O_Si_bridges": 43, "oxygens_on_one_Si": 10, "O_O_bonds": 0}, "structure_from_the_learned_potentials": {"cell_angstrom": [10.5, 10.5, 31.0], "elements": "Si O O O O O O O O O Si O Si O O Si Si Si O O O O Si O O O O O Si O O Si O O O Si Si O O O O O O O O Si O Si O O Si Si Si O Si Si Si Si O O Si O O Si O O O Si O O Si O O O Hf Hf Hf O O Hf Hf O O O O Hf O O O Hf O O Hf O O O Hf O O Hf Hf Hf O Hf O O O O Hf O Hf O O O Hf Hf O O O O Hf O Hf O Hf O O O O Hf O O O O O O O Hf O O O O Hf Hf O Ta O O O Ta O O O Zr O O O O O O O O O Ta O O O O Zr O Zr Ta Zr O O O Ta Ta O Zr O O Zr", "tags": "101111111000101100001001001001001111110001001000101111111000110011000111211211111111222211121212121221211221222221112122212122121222112111211222111111111111111111111111111111111111111", "positions_angstrom": [[6.668, 4.291, 11.785], [1.604, 3.578, 8.61], [8.913, 1.742, 9.466], [0.104, 3.204, 10.692], [4.485, 3.052, 12.438], [8.127, 9.714, 9.842], [7.074, 0.149, 12.057], [5.659, 4.802, 10.575], [5.513, 9.285, 10.458], [5.848, 6.997, 8.973], [1.526, 3.075, 7.077], [8.261, 9.441, 5.346], [7.883, 1.531, 12.29], [1.726, 1.472, 7.012], [9.826, 7.041, 11.909], [0.499, 8.127, 11.782], [8.939, 3.014, 5.992], [4.393, 4.19, 7.019], [9.164, 0.213, 7.469], [5.529, 4.785, 5.96], [4.616, 1.214, 10.361], [5.599, 0.946, 6.174], [9.341, 0.075, 5.851], [5.015, 6.242, 15.27], [7.541, 5.536, 7.53], [2.897, 3.779, 6.413], [7.251, 2.797, 11.495], [0.413, 10.182, 5.589], [8.28, 0.438, 8.789], [3.466, 4.047, 17.107], [4.138, 5.215, 8.252], [7.196, 8.347, 5.978], [1.878, 5.065, 10.839], [7.395, 8.002, 11.698], [0.705, 0.68, 9.864], [10.114, 1.69, 10.518], [1.398, 9.761, 9.457], [5.433, 2.715, 18.122], [1.435, 9.415, 7.829], [3.192, 10.084, 5.941], [8.231, 4.339, 5.288], [9.45, 1.247, 11.931], [5.116, 2.912, 7.715], [6.744, 0.899, 8.504], [8.465, 6.77, 9.646], [7.1, 5.345, 5.97], [7.702, 2.66, 7.016], [7.386, 6.855, 8.474], [2.884, 9.736, 10.09], [7.171, 6.848, 5.29], [1.594, 3.61, 10.235], [4.875, 5.85, 9.57], [4.507, 2.858, 16.827], [6.311, 4.34, 13.395], [4.4, 10.222, 9.768], [8.386, 6.783, 11.261], [7.013, 9.415, 11.014], [1.708, 10.411, 6.573], [7.702, 8.119, 7.507], [9.097, 1.572, 5.2], [3.812, 1.83, 11.64], [7.804, 1.824, 13.875], [4.488, 10.1, 8.17], [6.295, 1.896, 7.313], [0.503, 8.679, 10.26], [3.686, 0.666, 12.755], [5.653, 8.899, 5.996], [4.717, 10.113, 6.561], [10.487, 3.394, 6.503], [2.506, 2.481, 10.931], [2.772, 6.203, 11.562], [3.809, 6.683, 10.429], [4.719, 5.995, 25.8], [4.101, 6.997, 21.211], [7.514, 4.191, 21.692], [6.158, 9.498, 24.273], [0.086, 9.639, 20.162], [1.162, 4.161, 19.98], [1.371, 1.55, 17.331], [7.422, 0.712, 21.6], [0.44, 7.87, 17.225], [3.639, 2.448, 21.787], [1.368, 9.513, 18.424], [6.442, 5.871, 22.145], [2.278, 5.997, 25.748], [0.908, 2.497, 24.268], [9.97, 9.497, 25.799], [5.043, 0.748, 23.982], [5.393, 3.306, 15.545], [2.443, 4.204, 21.625], [7.785, 7.13, 20.161], [10.292, 7.747, 23.985], [4.978, 2.672, 20.231], [5.044, 7.746, 23.986], [0.953, 0.989, 20.228], [10.294, 4.248, 23.984], [3.789, 7.799, 16.273], [2.278, 2.497, 25.741], [1.73, 8.532, 15.742], [8.824, 4.245, 25.377], [6.161, 2.497, 24.278], [10.286, 2.733, 20.552], [9.97, 5.996, 25.799], [9.687, 6.508, 20.029], [3.82, 1.435, 16.531], [5.044, 4.246, 23.985], [2.319, 0.744, 23.786], [7.947, 5.42, 15.156], [0.909, 5.998, 24.273], [2.278, 9.5, 25.746], [3.572, 4.244, 25.374], [7.529, 2.5, 25.755], [7.572, 4.242, 23.792], [6.746, 3.863, 19.869], [5.959, 7.716, 21.309], [2.421, 7.849, 21.727], [7.571, 0.752, 23.793], [1.116, 2.656, 22.15], [7.57, 7.746, 23.792], [4.719, 9.496, 25.797], [3.572, 0.745, 25.371], [3.682, 4.289, 19.941], [6.158, 5.996, 24.275], [9.304, 4.746, 20.91], [3.573, 7.745, 25.375], [7.528, 9.5, 25.746], [6.322, 9.534, 22.155], [2.322, 4.248, 23.787], [1.017, 9.6, 22.083], [8.823, 7.746, 25.376], [9.972, 2.495, 25.797], [10.292, 0.746, 23.982], [0.774, 7.678, 20.446], [8.069, 6.826, 17.208], [4.719, 2.494, 25.8], [9.597, 3.566, 15.278], [6.205, 2.548, 22.081], [2.499, 0.753, 21.639], [7.529, 5.998, 25.748], [9.212, 2.182, 18.951], [1.525, 5.943, 22.158], [2.321, 7.746, 23.791], [0.908, 9.497, 24.272], [8.824, 0.746, 25.376], [8.839, 10.134, 20.814], [0.586, 9.79, 14.754], [10.44, 6.51, 15.761], [0.759, 4.075, 16.97], [5.928, 8.651, 19.549], [7.495, 2.576, 18.369], [0.301, 9.238, 12.972], [7.592, 9.877, 17.513], [7.904, 5.344, 11.749], [7.879, 10.466, 15.591], [2.397, 6.765, 17.557], [1.903, 7.44, 12.078], [3.524, 5.703, 12.875], [9.488, 8.386, 18.775], [9.794, 9.124, 16.045], [1.96, 0.578, 14.872], [6.031, 0.269, 15.043], [7.386, 8.443, 14.863], [3.546, 1.174, 19.509], [9.571, 5.093, 16.533], [3.47, 9.592, 21.438], [3.759, 9.556, 17.222], [2.44, 3.35, 14.591], [10.404, 5.956, 18.279], [4.158, 4.264, 13.984], [7.586, 1.861, 16.574], [4.12, 0.168, 14.641], [6.8, 6.912, 15.646], [7.448, 3.394, 15.035], [9.961, 0.847, 15.011], [5.797, 7.741, 17.139], [6.65, 1.308, 19.809], [2.686, 0.4, 18.006], [7.348, 8.275, 18.405], [8.734, 2.368, 21.738], [0.932, 2.44, 15.557], [4.06, 8.745, 14.584], [8.008, 4.192, 17.466], [2.15, 4.883, 18.278]]}, "structure_after_r2SCAN": {"cell_angstrom": [10.5, 10.5, 31.0], "elements": "Si O O O O O O O O O Si O Si O O Si Si Si O O O O Si O O O O O Si O O Si O O O Si Si O O O O O O O O Si O Si O O Si Si Si O Si Si Si Si O O Si O O Si O O O Si O O Si O O O Hf Hf Hf O O Hf Hf O O O O Hf O O O Hf O O Hf O O O Hf O O Hf Hf Hf O Hf O O O O Hf O Hf O O O Hf Hf O O O O Hf O Hf O Hf O O O O Hf O O O O O O O Hf O O O O Hf Hf O Ta O O O Ta O O O Zr O O O O O O O O O Ta O O O O Zr O Zr Ta Zr O O O Ta Ta O Zr O O Zr", "tags": "101111111000101100001001001001001111110001001000101111111000110011000111211211111111222211121212121221211221222221112122212122121222112111211222111111111111111111111111111111111111111", "positions_angstrom": [[6.644, 4.304, 11.769], [1.604, 3.578, 8.61], [8.92, 1.744, 9.454], [0.089, 3.218, 10.7], [4.497, 2.997, 12.48], [8.121, 9.721, 9.849], [7.068, 0.158, 12.067], [5.62, 4.805, 10.574], [5.5, 9.302, 10.471], [5.848, 6.997, 8.973], [1.526, 3.075, 7.077], [8.261, 9.441, 5.346], [7.855, 1.556, 12.282], [1.726, 1.472, 7.012], [9.82, 7.036, 11.902], [0.464, 8.15, 11.765], [8.939, 3.014, 5.992], [4.393, 4.19, 7.019], [9.164, 0.213, 7.469], [5.529, 4.785, 5.96], [4.563, 1.221, 10.344], [5.599, 0.946, 6.174], [9.341, 0.075, 5.851], [4.898, 6.263, 15.26], [7.541, 5.536, 7.53], [2.897, 3.779, 6.413], [7.221, 2.808, 11.468], [0.413, 10.182, 5.589], [8.28, 0.438, 8.789], [3.37, 4.071, 17.109], [4.138, 5.215, 8.252], [7.196, 8.347, 5.978], [1.786, 5.157, 10.765], [7.388, 8.009, 11.694], [0.723, 0.701, 9.882], [10.109, 1.701, 10.517], [1.383, 9.766, 9.452], [5.332, 2.74, 18.104], [1.435, 9.415, 7.829], [3.192, 10.084, 5.941], [8.231, 4.339, 5.288], [9.423, 1.273, 11.926], [5.116, 2.912, 7.715], [6.744, 0.899, 8.504], [8.465, 6.776, 9.644], [7.1, 5.345, 5.97], [7.702, 2.66, 7.016], [7.386, 6.855, 8.474], [2.868, 9.714, 10.082], [7.171, 6.848, 5.29], [1.56, 3.664, 10.225], [4.86, 5.862, 9.563], [4.415, 2.894, 16.802], [6.276, 4.382, 13.376], [4.378, 10.219, 9.765], [8.376, 6.789, 11.257], [7.003, 9.426, 11.016], [1.708, 10.411, 6.573], [7.702, 8.119, 7.507], [9.097, 1.572, 5.2], [3.773, 1.842, 11.627], [7.746, 1.876, 13.86], [4.488, 10.1, 8.17], [6.295, 1.896, 7.313], [0.461, 8.696, 10.242], [3.568, 0.65, 12.703], [5.653, 8.899, 5.996], [4.717, 10.113, 6.561], [10.487, 3.394, 6.503], [2.512, 2.591, 10.944], [2.722, 6.246, 11.515], [3.79, 6.708, 10.405], [4.636, 6.094, 25.779], [3.971, 7.076, 21.179], [7.4, 4.277, 21.662], [6.075, 9.597, 24.252], [-0.029, 9.729, 20.138], [1.066, 4.225, 19.954], [1.288, 1.602, 17.292], [7.329, 0.805, 21.594], [0.31, 7.946, 17.202], [3.529, 2.529, 21.756], [1.253, 9.583, 18.412], [6.336, 5.965, 22.12], [2.194, 6.096, 25.728], [0.824, 2.596, 24.247], [9.887, 9.596, 25.779], [4.96, 0.847, 23.961], [5.324, 3.361, 15.544], [2.346, 4.291, 21.598], [7.644, 7.224, 20.141], [10.209, 7.846, 23.964], [4.868, 2.74, 20.202], [4.961, 7.845, 23.966], [0.836, 1.074, 20.219], [10.21, 4.347, 23.963], [3.67, 7.83, 16.249], [2.194, 2.597, 25.72], [1.606, 8.594, 15.728], [8.74, 4.345, 25.356], [6.078, 2.596, 24.257], [10.173, 2.823, 20.546], [9.887, 6.096, 25.779], [9.55, 6.603, 19.997], [3.74, 1.462, 16.498], [4.96, 4.345, 23.965], [2.236, 0.844, 23.765], [7.854, 5.47, 15.159], [0.826, 6.097, 24.253], [2.194, 9.6, 25.726], [3.488, 4.344, 25.353], [7.445, 2.599, 25.735], [7.488, 4.342, 23.772], [6.638, 3.931, 19.836], [5.831, 7.812, 21.285], [2.298, 7.929, 21.707], [7.488, 0.851, 23.772], [1.01, 2.754, 22.13], [7.487, 7.846, 23.771], [4.635, 9.595, 25.776], [3.488, 0.844, 25.351], [3.587, 4.366, 19.921], [6.074, 6.095, 24.255], [9.18, 4.832, 20.856], [3.489, 7.844, 25.354], [7.445, 9.599, 25.726], [6.228, 9.628, 22.133], [2.238, 4.348, 23.767], [0.913, 9.684, 22.056], [8.74, 7.845, 25.355], [9.888, 2.595, 25.776], [10.209, 0.845, 23.961], [0.642, 7.756, 20.423], [7.915, 6.872, 17.213], [4.636, 2.593, 25.779], [9.514, 3.621, 15.25], [6.097, 2.646, 22.059], [2.393, 0.831, 21.618], [7.445, 6.097, 25.728], [9.102, 2.217, 18.961], [1.411, 6.025, 22.139], [2.238, 7.846, 23.77], [0.825, 9.596, 24.251], [8.741, 0.846, 25.356], [8.738, 10.221, 20.819], [0.482, 9.843, 14.719], [10.307, 6.578, 15.75], [0.664, 4.131, 16.946], [5.772, 8.727, 19.523], [7.391, 2.62, 18.36], [0.224, 9.266, 12.936], [7.44, 9.938, 17.487], [7.885, 5.35, 11.734], [7.761, 10.517, 15.567], [2.266, 6.807, 17.516], [1.888, 7.5, 12.057], [3.447, 5.675, 12.811], [9.349, 8.465, 18.752], [9.683, 9.197, 16.028], [1.857, 0.625, 14.835], [5.929, 0.356, 14.988], [7.268, 8.49, 14.854], [3.435, 1.224, 19.488], [9.477, 5.147, 16.525], [3.366, 9.672, 21.459], [3.644, 9.579, 17.204], [2.402, 3.37, 14.586], [10.282, 6.023, 18.264], [4.111, 4.282, 13.956], [7.496, 1.906, 16.559], [4.012, 0.204, 14.598], [6.684, 6.951, 15.627], [7.379, 3.44, 15.024], [9.866, 0.899, 14.991], [5.663, 7.777, 17.118], [6.55, 1.374, 19.8], [2.594, 0.446, 17.976], [7.198, 8.34, 18.383], [8.629, 2.472, 21.741], [0.846, 2.495, 15.519], [3.954, 8.785, 14.574], [7.929, 4.233, 17.451], [2.053, 4.933, 18.254]]}, "run_times": ["melt and quench of 2 cells with the learned potential PET-MAD, 64 runs (183 atoms): 2,191 to 5,471 s each on 4 vCPUs (AMD EPYC, Intel Xeon).", "r²SCAN relaxation, 128 runs (183 atoms): 156 to 1,100 s each on 16 vCPUs (AMD EPYC, Intel Xeon).", "HSE06 single point, 4 runs (183 atoms): 549 to 808 s each on 16 vCPUs (AMD EPYC)."]}